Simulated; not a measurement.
{"formula": "LaPtSi", "space_group": "P-6m2", "property": "electric field gradients and quadrupole couplings", "method": {"name": "r²SCAN", "program": "dft", "known_error": "These runs use's own PAW data, which differ from the ground state's."}, "notes": ["The gradients are for atoms at rest. Vzz is the tensor's principal value of largest size. A coupling is the size of eQVzz/h, for the isotope's tabulated quadrupole moment Q (Stone, IAEA, INDC(NDS)-0833, 2021).", "Spin–orbit coupling is left out, which can move the gradients at and beside Pt. In our tests it moved some heavy elements' by next to nothing, and Bi's in Bi₂Se₃ by over half.", "We haven't compared a gradient at Pt with measurement, so the known error doesn't cover it."], "caution": "Some of these results are doubtful; see the notes after them.", "values": {"sites": {"La": {"Vzz_1e21_V_per_m2": -12.0, "asymmetry": 0.0, "isotope": "139La", "quadrupole_coupling_size_MHz": 59.6, "highest_NQR_line_MHz": 12.8}, "Pt": {"Vzz_1e21_V_per_m2": 33.0, "asymmetry": 0.0, "Vzz_axis": "along c"}, "Si": {"Vzz_1e21_V_per_m2": 0.52, "asymmetry": 0.0}}}, "structure": {"cell": {"a": 4.206, "c": 4.397}, "sites": [["La", "1a", 0, 0, 0], ["Pt", "1d", "1/3", "2/3", 0.5], ["Si", "1f", "2/3", "1/3", 0.5]], "relaxed_in": "r²SCAN", "starting_structure": "a calculated one from the Alexandria database"}, "ground_state": {"method": "r²SCAN", "program": "dft", "energy_above_hull_meV_per_atom": 33, "magnetic_order": "none"}, "notes_on_the_results": {"notes": ["By Löwdin's projections in the DFT code, Pt's d orbitals hold 8.99 electrons, and dxy + dx²−y² − (dxz + dyz)/2 − dz² is −0.12, with z along the axis of Vzz. These counts move charge from anions to cations, so they compare only between sites with like neighbours, and to about 0.03 electron. A positive imbalance makes Vzz more positive, but uneven p orbitals, which aren't counted, often outweigh it.", "The gradient at Pt is what is left of large parts that cancel.", "At La and Si, a coarser mesh of k-points may change the gradient by up to a quarter, or by 0.04 × 10²¹ V/m² where it is small.", "The remaining notes are on the crystal's structure and ground state.", "The crystal lies 33 meV per atom above another structure of this formula, one from the Materials Project in space group I4_1md."]}, "run_times": {"this_property": ["r²SCAN single point with electric field gradients (3 atoms, 18,954 k-points): 2.1 min on 4 vCPUs (Intel Xeon).", "r²SCAN single point with electric field gradients on a coarser k-mesh as a check (3 atoms, 6,897 k-points): 43 s on 4 vCPUs (Intel Xeon).", "r²SCAN single point (3 atoms, 3,840 k-points): 24 s on 4 vCPUs (Intel Xeon).", "Together these used 13 vCPU-minutes."]}}